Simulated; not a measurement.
{"formula": "SrLa3Ga2", "space_group": "Pmc2_1", "property": "Bader charges", "method": {"name": "r²SCAN, with Bader's analysis of the density", "program": "our DFT code", "known_error": "In our tests on over 100 crystals, our DFT code's and VASP's mean charges of an element differed by 0.01 e in the median, and by about 0.3 e at most, in perchlorates, where our DFT code's match a calculation with all the electrons."}, "notes": ["Sites are numbered by element in the order of the structure's list, and are given only where an element's atoms differ by 0.05 e or more.", "A Bader charge is not an oxidation state: in a salt it's usually smaller, and in an alloy it also counts how the atoms share the space.", "Our own script averages the atoms' charges, and gives any maximum of the density on a bond between two like atoms of a non-metal or metalloid to those atoms.", "Electrons between the atoms, as in an electride, count as an atom's unless the density has a maximum there."], "caution": "The crystal's structure or ground state is in some doubt; see the notes after the results.", "values": {"mean_charges_e": {"Sr": 1.2, "La": 0.96, "Ga": -2.04}, "charges_of_unlike_sites_e": {"La1": 0.92, "La2": 0.94, "La3": 1.02}, "mean_basin_volumes_Å3": {"Sr": 23.0, "La": 29.7, "Ga": 40.4}}, "structure": {"cell": {"a": 5.077, "b": 9.245, "c": 8.217}, "sites": [["Sr", "2a", 0, 0.0761, 0], ["La", "2a", 0, 0.3362, 0.3723], ["La", "2b", 0.5, 0.1693, 0.6715], ["La", "2b", 0.5, 0.4266, 0.0475], ["Ga", "2a", 0, 0.3544, 0.7554], ["Ga", "2b", 0.5, 0.1522, 0.2859]], "relaxed_in": "r²SCAN", "starting_structure": "a calculated one from the Alexandria database"}, "ground_state": {"method": "r²SCAN", "program": "our DFT code", "energy_above_hull_meV_per_atom": 40, "magnetic_order": "ferromagnetic"}, "notes_on_the_results": {"notes": ["The remaining notes are on the crystal's structure and ground state.", "DFT often gives a metal weak moments that the real one lacks, so this one's may not be real."]}, "run_times": {"this_property": ["Our DFT code, r²SCAN single point with Bader charges (12 atoms, 224 k-points, spin-polarised): 94 s on 16 vCPUs (AMD EPYC)."]}}